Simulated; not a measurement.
{"formula": "RhZn", "space_group": "Pm-3m", "property": "Bader charges", "method": {"name": "r²SCAN, with Bader's analysis of the density", "program": "our DFT code", "known_error": "In our tests on over 100 crystals, our DFT code's and VASP's mean charges of an element differed by 0.01 e in the median, and by about 0.3 e at most, in perchlorates, where our DFT code's match a calculation with all the electrons."}, "notes": ["A Bader charge is not an oxidation state: in a salt it's usually smaller, and in an alloy it also counts how the atoms share the space.", "Our own script averages the atoms' charges, and gives any maximum of the density on a bond between two like atoms of a non-metal or metalloid to those atoms.", "Electrons between the atoms, as in an electride, count as an atom's unless the density has a maximum there."], "structure": {"cell": {"a": 2.985}, "sites": [["Rh", "1a", 0, 0, 0], ["Zn", "1b", 0.5, 0.5, 0.5]], "relaxed_in": "r²SCAN", "starting_structure": "a calculated one from the Materials Project"}, "values": {"mean_charges_e": {"Rh": -0.47, "Zn": 0.47}, "mean_basin_volumes_Å3": {"Rh": 16.2, "Zn": 10.4}}, "ground_state": {"method": "r²SCAN", "program": "our DFT code", "energy_above_hull_meV_per_atom": 0, "magnetic_order": "none"}, "run_times": {"this_property": ["Our DFT code, r²SCAN single point with Bader charges (2 atoms, 8,788 k-points): 2 s on 4 vCPUs (AMD EPYC)."]}}